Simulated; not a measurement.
{"formula": "Sr4CaO5", "space_group": "I4/m", "property": "point defect", "of": {"defect": "Pm on Ca's site"}, "method": {"name": "HSE06 supercell at one k-point, with the atoms held where r²SCAN left them after a search in PBEsol, and corrected for its size, with the 4f electrons of Pm held in the core, as many as Pm³⁺ has", "program": "VASP 6.6.1, with our DFT code for the band gap and the permittivities, and pydefect 0.10.1 for the correction", "known_error": "This sort of defect wasn't checked systematically, but donors' levels deeper than 0.1 eV were 0.3 eV from measured ones on average, and anion vacancies' 0.5 eV; any level at which the 4f shell of Pm gains or loses an electron is missing, and so is any charge that needs one."}, "notes": ["Charges from +1 to −1 were calculated, in a supercell of 50 atoms whose images lie 9.5 Å apart. There, at one mean-value k-point, away from Γ, VASP relaxed ten defect structures with PBEsol, and then, with r²SCAN, the best at each charge that the defect held. A relaxation stops, often at its first step in the second functional, once it is predicted to gain under 4 meV more in the first or 8 meV in the second, and that gain is counted. One that runs out of steps may have up to 50 meV left. The size correction (after Kumagai and Oba) uses a static permittivity of 18 to 23 by axis.", "Only the nearest neighbours are listed, so longer bonds may be left out.", "The remaining notes are on the crystal's structure and ground state.", "The gap in r²SCAN is typically 20 to 30% too narrow, by our tests."], "caution": "Some of these results are doubtful; see the notes after them.", "values": {"host_band_gap_eV": 4.89, "stable_charges": [1, 0], "further_charges_may_be_stable": true, "transition_levels": [{"charges": "+1/0", "above_valence_band_eV": null, "below_conduction_band_eV": null}]}, "structure": {"cell": {"a": 8.044, "c": 5.101}, "sites": [["Sr", "8h", 0.2021, 0.3995, 0], ["Ca", "2a", 0, 0, 0], ["O", "2b", 0, 0, 0.5], ["O", "8h", 0.0952, 0.7102, 0]], "relaxed_in": "r²SCAN", "starting_structure": "a calculated one from the Alexandria database"}, "ground_state": {"method": "r²SCAN", "program": "our DFT code", "energy_above_hull_meV_per_atom": 20, "magnetic_order": "none"}, "notes_on_the_results": {"notes": ["VASP then ran HSE06 on two of the defect's structures and on the perfect cell, with the atoms held. Those are the states that were stable in r²SCAN or might become so, and the hybrid hasn't tested any other charge. The valence-band top is the perfect cell's highest level, moved by r²SCAN's step from its k-point to the true top, and the gap of 4.9 eV is HSE06's by our DFT code.", "A carrier is widely spread in the hybrid. In so small a cell its exchange with itself and the size correction then make its level too deep, so that isn't settled.", "As the Fermi level rises through the gap, the defect's charge goes from +1 to 0. (+1/0) isn't settled, and came out 4.69 eV above the valence-band top and 0.20 eV below the conduction-band bottom. No negative state was found to be stable in the gap.", "Counting from the valence-band top, the study from r²SCAN's energies, in the same gap, has (+1/0) shallow, about 0.02 eV from the conduction-band bottom by a hydrogen-like model.", "At a charge of +1, it has 6 O at 2.40 Å, where Ca had 6 O at 2.45 to 2.55 Å. At a charge of 0, with one unpaired electron, it has 6 O at 2.42 Å, where Ca had 6 O at 2.45 to 2.55 Å.", "At a charge of 0 a carrier has a wide orbital, which in so small a cell gains up to 0.16 eV too much by exchange with itself, so it may be bound that much less.", "The 4f electrons of Pm are held in the core, so any band edge, level or trapping that they would bring is left out. At a charge of −1 the extra electrons spread widely from each of the search's usual starting structures that settled in PBEsol, whose conduction band lies too low. So four distorted starting structures were relaxed again at a k-point where that band lies 0.66 eV higher. None gave a settled structure with those electrons localised in the gap. A DX centre isn't ruled out.", "HSE06 often makes so wide a gap too narrow, by a few tenths of an eV or, in the widest, by over 2 eV, so levels may lie further from one edge or both than is given, and one just inside the true gap may be missed."]}, "run_times": {"this_property": ["Our DFT code, r²SCAN single point (10 atoms, 48 k-points): 6 s on 4 vCPUs (AMD EPYC).", "Our DFT code, HSE06 single point with band energies (10 atoms, 45 k-points, bands at 2 k-points): 27 s on 16 vCPUs (AMD EPYC).", "Our DFT code, r²SCAN single point with band energies (10 atoms, 6×6×6 k-mesh, bands at 4 k-points): 10 s on 4 vCPUs (AMD EPYC).", "Our DFT code, r²SCAN DFPT Γ-point phonons, permittivity and Born charges with their ground state (10 atoms, 48 k-points, further k-points of its own for the field's response): 15 s on 16 vCPUs (AMD EPYC).", "pydefect, finite-size charge corrections, 10 runs: 2 to 3 s each on 4 vCPUs (AMD EPYC), summing to 23 s.", "Its runs, timed or not, include those on the perfect crystal, and the semilocal search for the defect's structures."]}}